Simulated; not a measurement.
{"formula": "BaZnOSe", "space_group": "Cmcm", "property": "spin–orbit splittings at the band edges", "method": {"name": "r²SCAN with spin–orbit coupling", "program": "dft", "known_error": "In our tests on 11 semiconductors with no atom heavier than tellurium, r²SCAN's split-off energies were typically 5% under the measured ones (in Carrier and Wei, arXiv:cond-mat/0403409), while its gaps are usually too narrow, and its spin splittings have had only one test against measurement (Sakano et al., arXiv:1205.3005)."}, "notes": ["The bands, and so the gap, were made self-consistent with spin–orbit coupling, with no atom moved.", "The crystal has an inversion, which with time reversal keeps every level twofold, so no band's spins are split.", "The remaining notes are on the crystal's structure and ground state.", "The gap of an oxide of Zn, Cd, In or tetravalent Sn in r²SCAN is often half the real one."], "values": {"r²SCAN_gap_without_the_coupling_eV": 2.41, "r²SCAN_gap_with_the_coupling_eV": 2.38, "valence_top_at": "Γ", "conduction_bottom_at": "Γ", "valence_spin_splitting_meV": 0, "valence_spin_splitting_coefficient_α_eV_Å": 0, "conduction_spin_splitting_meV": 0, "conduction_spin_splitting_coefficient_α_eV_Å": 0}, "structure": {"cell": {"a": 4.081, "b": 13.257, "c": 6.187}, "sites": [["Ba", "4c", 0, 0.3977, 0.25], ["Zn", "4c", 0, 0.0932, 0.25], ["O", "4a", 0, 0, 0], ["Se", "4c", 0, 0.6934, 0.25]], "relaxed_in": "r²SCAN", "starting_structure": "a calculated one from the Open Quantum Materials Database"}, "ground_state": {"method": "r²SCAN", "program": "dft", "energy_above_hull_meV_per_atom": 25, "magnetic_order": "none"}, "notes_on_the_results": {"notes": ["Without the coupling, neither edge is a threefold level that lies clear of the other bands, so no split-off energy is given.", "The remaining notes are on the crystal's structure and ground state.", "The crystal's relaxation began in space group Pnma with 16 atoms in the primitive cell, and ended within 0.03 Å of the higher symmetry of space group Cmcm."]}, "run_times": {"this_property": ["r²SCAN+SOC single point with band energies (8 atoms, 72 k-points, with a search for the band edges over many further k-points): 10 s on 16 vCPUs (AMD EPYC)."]}}